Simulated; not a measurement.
{"formula": "Li5Ni7O12", "space_group": "C2", "property": "effective masses", "method": {"name": "r²SCAN+U without spin–orbit coupling or phonons, as the bare bands' conductivity masses, averaged over each edge's carriers at 300 K", "program": "The DFT code and BoltzTraP2 26.3.1", "known_error": "We have no test on magnets, whose masses depend strongly on the functional and the U."}, "notes": ["A carrier's mass is the harmonic mean over directions.", "The distance to the next band is the least at one k-point, among the states within 0.1 eV of the edge.", "A density-of-states mass is that of one band with both spins which would hold as many carriers.", "The moments are held in their order, which a real crystal may have lost at 300 K. Another order, even of nearly the same energy, can halve or double a heavy mass.", "These masses can depend strongly on the U, and with the same U two codes differed by a quarter in one of our tests. Real carriers in such a crystal may hop as small polarons, which are left out.", "Coordinates of k are in the reciprocal axes of the conventional cell.", "The remaining notes are on the crystal's structure and ground state.", "In our tests on oxides of divalent Mn or Ni, the gap in r²SCAN with a U was mostly too narrow, by up to 1.8 eV.", "r²SCAN+U can choose the wrong magnetic order, or give one to a crystal that really has none."], "caution": "Some of these results are doubtful; see the notes after them.", "values": {"electron_mass_mₑ": 2.7, "electron_masses_by_direction_mₑ": {"along b": 1.6, "at 4° from [10−1]": 2.4, "at 22° from the normal to the bc plane": 27}, "electron_density_of_states_mass_mₑ": 4.8, "effective_density_of_conduction_states_at_300_K_per_cm3": 2.6e+20, "conduction_bottom_at": "near k = (0.3, 0.48, 0.3)", "distance_to_the_next_conduction_band_of_its_spin_eV": 0.39, "distance_to_the_conduction_bottom_of_the_other_spin_eV": 0.09, "hole_mass_mₑ": 1.9, "hole_masses_by_direction_mₑ": {"at 22° from the normal to the bc plane": 0.85, "along b": 4.6, "at 3° from [10−1]": 6.5}, "hole_density_of_states_mass_mₑ": 2.6, "effective_density_of_valence_states_at_300_K_per_cm3": 1e+20, "valence_top_at": "near k = (0.27, 1, 0.21)", "distance_to_the_next_valence_band_of_its_spin_eV": 0.28, "distance_to_the_valence_top_of_the_other_spin_eV": 0.13}, "structure": {"cell": {"a": 5.046, "b": 8.52, "c": 9.56, "beta": 98.88}, "sites": [["Li", "2a", 0, 0, 0], ["Li", "4c", 0.254, 0.8298, 0.2497], ["Li", "4c", 0.2484, 0.0012, 0.7542], ["Ni", "2a", 0, 0.3315, 0], ["Ni", "2a", 0, 0.6637, 0], ["Ni", "2b", 0, 0.1599, 0.5], ["Ni", "2b", 0, 0.4924, 0.5], ["Ni", "2b", 0, 0.8269, 0.5], ["Ni", "4c", 0.2449, 0.1604, 0.2468], ["O", "4c", 0.1077, 0.6502, 0.378], ["O", "4c", 0.1064, 0.5002, 0.8874], ["O", "4c", 0.1156, 0.0051, 0.38], ["O", "4c", 0.1126, 0.1802, 0.8816], ["O", "4c", 0.1136, 0.3226, 0.3878], ["O", "4c", 0.1504, 0.8201, 0.8914]], "relaxed_in": "r²SCAN+U (U = 2.4 eV on Ni)", "starting_structure": "a calculated one from the Materials Project"}, "ground_state": {"method": "r²SCAN+U", "program": "dft", "energy_above_hull_meV_per_atom": 18, "magnetic_order": "ferrimagnetic", "kind_of_order_is_decided_in_this_method": false}, "notes_on_the_results": {"notes": ["The gap of these bands, 0.60 eV, is well under HSE06's, 1.83, but HSE06 can overstate the gaps of such compounds, so either may be the nearer.", "The real crystal may be a metal, without these band edges.", "The remaining notes are on the crystal's structure and ground state.", "The magnetic order is undecided, since the runs disagree on how the lowest states rank.", "Against the structure on which the magnetic orders were first compared, the lowest one's relaxation strains the crystal by up to 1.7% and shifts atoms by up to 0.14 Å."]}, "run_times": {"this_property": ["r²SCAN+U single point with band energies, 6 runs (24 atoms, 192 k-points, spin-polarised): from 43 s (bands at 2 k-points) to 2.9 min (bands at 320 k-points) on 16 vCPUs (Intel Xeon), summing to 12 min.", "BoltzTraP2, band interpolation and Boltzmann transport (24 atoms, 10 bands, 595 irreducible k-points): 8 s on 4 vCPUs (Intel Xeon).", "Together these used 3.2 vCPU-hours."]}}